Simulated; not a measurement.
{"formula": "RbPbMn2I8", "space_group": "P-3", "property": "magnetic ground state among collinear orders", "method": {"name": "r²SCAN+U+rVV10 (U = 1.7 eV on Mn)", "program": "dft", "known_error": "On oxides and halides with a U in our tests, it told rightly whether a magnet has a net moment or is an antiferromagnet in 158 of 184, missed measured ordered moments by 0.3 μB on average, and gave an order to 10 of 11 that really have none. Its competing phases and elements may have used any of our builds. Put on one zero, their energies agreed within 0.13 meV per atom in nine of ten, but about one magnetic run in fifty ended in another state."}, "notes": ["The moments are spins alone, and a site's is that within a sphere whose radius is about 0.4 of its atom's shortest bond.", "A label such as I1 counts that element's sites, in the structure's order.", "The values with spin–orbit coupling rest on a further run, with no atom moved and the spins started along c. All the others leave it out.", "The polarisation is averaged over about 0.1 eV."], "caution": "Some of these results are doubtful; see the notes after them.", "values": {"magnetic_order": "ferromagnetic", "kind_of_order_is_decided_in_this_method": true, "net_moment_μB_per_formula_unit": 9.0, "magnetisation_T": 0.21, "site_moments_μB": {"Pb": -0.03, "Mn": 4.44, "I1": -0.06, "I2": -0.04}, "spin_polarisation_at_fermi_level_percent": 100, "whole_band_gap_of_the_insulating_spin_eV": 3.27, "with_spin_orbit": {"sizes_of_spin_moments_μB": {"Mn": 4.44}, "net_spin_moment_μB_per_formula_unit": 9.1}, "without_it_on_the_same_k_points": {"sizes_of_spin_moments_μB": {"Mn": 4.44}, "net_spin_moment_μB_per_formula_unit": 9.0}, "list_of_orders": [{"order": "parallel spins", "energy_meV_per_magnetic_atom": 0}, {"order": "spins opposed in none of the Mn–Mn pairs at 6.74 Å and all at 6.80 Å", "energy_meV_per_magnetic_atom": 29}, {"order": "spins opposed in 1/3 of the Mn–Mn pairs at 6.74 Å and 2/3 at 6.80 Å", "energy_meV_per_magnetic_atom": 32}, {"order": "spins opposed in all of the Mn–Mn pairs at 6.74 Å and none at 6.80 Å", "energy_meV_per_magnetic_atom": 35}]}, "structure": {"cell": {"a": 7.427, "c": 10.471}, "sites": [["Rb", "1a", 0, 0, 0], ["Pb", "1b", 0, 0, 0.5], ["Mn", "2d", "1/3", "2/3", 0.2482], ["I", "2d", "1/3", "2/3", -0.0061], ["I", "6g", 0.0238, 0.3466, 0.6827]], "relaxed_in": "r²SCAN+U+rVV10 (U = 1.7 eV on Mn)", "starting_structure": "a calculated one from the Alexandria database"}, "ground_state": {"method": "r²SCAN+U+rVV10", "program": "dft", "energy_above_hull_meV_per_atom": 106}, "notes_on_the_results": {"notes": ["By their coarse meshes of k-points, the list's energies can be several meV off.", "This is the lowest state found from ten collinear starts. The list's distances and energies, per Mn, are from rougher runs with fewer k-points, on the structure relaxed from parallel spins. With the two compared states relaxed and with the full k-points, the best other state lies 27 meV per Mn higher. The list leaves out further states, from +39 up.", "The electrons with a U may settle in several states, and this is the lowest that a search found in this cell.", "It is a half-metal, with its gap in the minority spin.", "The crystal comes out as a metal with its U, which suits insulators: a U favours moments, and an order of charges or orbitals that would open a gap can be missed."]}}